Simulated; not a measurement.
{"formula": "YPdSb", "space_group": "F-43m", "property": "point defect", "of": {"defect": "Y vacancy"}, "method": {"name": "r²SCAN supercell at one k-point, searched from several starting structures in PBEsol, corrected for its size, and set against HSE06's band edges", "program": "VASP 6.6.1, with our DFT code for the band edges and the permittivity, and pydefect 0.10.1 for the correction"}, "notes": ["This method can miss carriers that trap themselves on low-spin Co in its oxides, so it may miss one on Pd here, and a shallow level may in truth be deep."], "caution": "Some of these results are doubtful; see the notes after them.", "structure": {"cell": {"a": 6.575}, "sites": [["Y", "4a", 0, 0, 0], ["Pd", "4c", 0.25, 0.25, 0.25], ["Sb", "4b", 0.5, 0.5, 0.5]], "relaxed_in": "r²SCAN", "starting_structure": "a calculated one from the Materials Project"}, "values": {"host_band_gap_eV": 0.43, "stable_charges": [0, -1, -2, -3], "transition_levels": [{"charges": "0/-1", "above_valence_band_eV": 0.01, "below_conduction_band_eV": 0.42, "kind": "shallow acceptor"}, {"charges": "-1/-2", "above_valence_band_eV": 0.06, "below_conduction_band_eV": 0.38, "kind": "shallow acceptor"}, {"charges": "-2/-3", "above_valence_band_eV": 0.13, "below_conduction_band_eV": 0.3, "kind": "shallow acceptor"}], "formation_energy_with_fermi_level_at_valence_band_top_eV": {"0": 1.78, "-1": 1.79, "-2": 1.85, "-3": 1.98}, "formation_energy_with_fermi_level_in_mid_gap_eV": 1.33, "growth_for_these_energies": {"favours_the_defect": "most", "chemical_potentials_from_elements_at_0_K_eV": {"Y": -2.88}, "in_equilibrium_with": ["solid PdSb from the Materials Project"]}, "opposite_growth": {"chemical_potentials_from_elements_at_0_K_eV": {"Y": -0.93}, "in_equilibrium_with": ["solid YSb from the Materials Project", "solid Y₃Pd₄ from the Materials Project"], "adds_to_formation_energy_eV": 1.94}}, "ground_state": {"method": "r²SCAN", "program": "our DFT code", "energy_above_hull_meV_per_atom": 0, "magnetic_order": "none"}, "notes_on_the_results": {"notes": ["Charges from +3 to −3 were calculated, in a supercell of 48 atoms whose images lie 11.4 Å apart. There, at one mean-value k-point, away from Γ, VASP relaxed 17 defect structures with PBEsol, and then, with r²SCAN, the best at each charge that the defect held. A relaxation stops, often at its first step in the second functional, once it is predicted to gain under 4 meV more in the first or 8 meV in the second, and that gain is counted. One that runs out of steps may have up to 50 meV left. The size correction (after Kumagai and Oba) uses a static permittivity of 18.0.", "Aligned by the mean electrostatic potential, HSE06's valence-band top lies 0.12 eV below r²SCAN's, and its conduction-band bottom 0.01 eV above r²SCAN's, whose gap is 0.30 eV with the supercell's settings. These values leave out spin–orbit coupling, which narrows the ground state's gap by 0.08 eV. Unless it is said below, a deep level stays put while those edges move, so its depth changes by that edge's shift.", "The level (0/−1) is shallow: no deeper state of its hole was found by a search that began in PBEsol, and a hydrogen-like model with a calculated band mass of 0.33 free-electron masses binds it by roughly 0.014 eV. The level (−1/−2) is shallow: no deeper state of its hole was found by a search that began in PBEsol, and a hydrogen-like model with a calculated band mass of 0.33 free-electron masses binds it by roughly 0.056 eV. The level (−2/−3) is shallow: no deeper state of its hole was found by a search that began in PBEsol, and a hydrogen-like model with a calculated band mass of 0.33 free-electron masses binds it by roughly 0.13 eV.", "At a charge of −3, its 4 nearest Pd (at first 2.85 Å away) move about 0.05 Å outwards, and its 6 nearest Sb (at first 3.29 Å away) move about 0.05 Å inwards.", "With the Fermi level at the valence-band top, the formation energy is 4.62 eV at a charge of +3, 3.65 eV at +2 and 2.87 eV at +1. By these runs those charges are never stable, and in a larger cell the defect may not keep them.", "The size correction reaches 1.6 eV, so the energy at a charge of −3 is less sure.", "The remaining notes are on the crystal's structure and ground state.", "Without spin–orbit coupling, a narrow gap in r²SCAN of a compound of Sb, Te, Hg or Tl can be too wide as well as too narrow."], "on_the_method": {"known_error": "This sort of defect wasn't checked systematically, but donors' levels deeper than 0.1 eV were 0.4 eV from measured ones on average, and anion vacancies' 0.6 eV; formation energies were 0.5 eV off for Schottky and Frenkel pairs, nearly all in halides, and a like calculation of neutral oxygen vacancies was 0.8 eV off."}}, "run_times": {"this_property": ["Our DFT code, r²SCAN single point (3 atoms, 5×5×5 k-mesh): 2 s on 4 vCPUs (AMD EPYC 9R45).", "Our DFT code, HSE06 single point with band energies (3 atoms, 6×6×6 k-mesh, bands at 1 k-point): 12 s on 16 vCPUs (AMD EPYC).", "Our DFT code, r²SCAN single point with band energies (3 atoms, 7×7×7 k-mesh, bands at 4 k-points): 3 s on 4 vCPUs (AMD EPYC).", "Our DFT code, r²SCAN DFPT Γ-point phonons, permittivity and Born charges with their ground state (3 atoms, 7×7×7 k-mesh, further k-points of its own for the field's response): 26 s on 4 vCPUs (AMD EPYC).", "pydefect, finite-size charge corrections, 21 runs: 2 to 3 s each on 4 vCPUs, summing to 45 s.", "Its runs, timed or not, include those on the perfect crystal, and any on an element, but not those behind its hull of competing phases."]}}